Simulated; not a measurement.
{"formula": "Y2O3", "space_group": "Ia-3", "property": "relaxed structure and ground state", "method": {"name": "r²SCAN0", "program": "dft", "in_general": "The crystal is relaxed with density functional theory in a plane-wave PAW code, using r²SCAN0, a hybrid of r²SCAN with a quarter of exact exchange, with spin. DFT starts from a learned potential's guess (PET-MAD or PET-OMat) where that lies near the starting structure, and from the starting structure too where the guess goes far. A few collinear magnetic orders are tried wherever a moment survives, and the relaxation keeps the starting symmetry unless such an order lowers it. All this is at 0 K, for perfectly ordered crystals, without zero-point energy, spin–orbit coupling, a Hubbard U or long-range dispersion forces. Here r²SCAN relaxes each crystal first and searches its magnetic orders. r²SCAN0 then relaxes it again on a coarser k-mesh, and its energy is corrected to the usual mesh by the change that r²SCAN shows between the two. In HSE06, where we tested it, that leaves an error of about 2 meV per atom in an insulator, and up to 20 in a metal. Where both functionals give a crystal no moments and a gap of over 0.15 eV, and r²SCAN shows that the coarser mesh displaces its structure, that is corrected in the same way."}, "structure": {"cell": {"a": 10.57}, "sites": [["Y", "8a", 0, 0, 0], ["Y", "24d", 0.2827, 0, 0.25], ["O", "48e", 0.0983, 0.1407, 0.6301]], "relaxed_in": "r²SCAN0", "starting_structure": "a measured one from the Crystallography Open Database", "before_relaxation": {"space_group": "Ia-3", "cell": {"a": 10.604}, "sites": [["Y", "8a", 0, 0, 0], ["Y", "24d", 0.2824, 0, 0.25], ["O", "48e", 0.0985, 0.1405, 0.6306]]}}, "values": {"volume_Å3_per_atom": 14.76, "density_g_per_cm3": 5.08, "formation_energy_eV_per_atom": -3.922, "band_gap_eV": 6.73, "least_direct_gap_eV": 6.77, "magnetic_order": "none"}, "measured": ["Measured at 295 K: a = 10.604 Å (Ferreira et al., Journal of Synchrotron Radiation, 2005; COD 1513300). The relaxed volume is 1.0% smaller. In the measured cell, the relaxed fractional coordinates put every atom within 0.01 Å of its measured place."], "notes_on_the_results": {"notes": ["Relaxed Y₂O₃: space group Ia-3, 40 atoms in the primitive cell, 14.76 Å³ per atom, 5.08 g/cm³", "Neighbours: Y1 has 6 O at 2.28 Å [YO₆ octahedron, angles 80 to 100°]. Y2 has 6 O (2 at 2.24, 2 at 2.26 and 2 at 2.32 Å). O has 4 Y at 2.24 to 2.32 Å. The shortest Y–Y distance is 3.50 Å.", "Formation energy: −3.922 eV per atom, from hcp Y (space group P6_3/mmc, antiferromagnetic in the lowest state that our search found in r²SCAN0, unlike the real metal) and O₂ molecules.", "Magnetism: no moments.", "r²SCAN had relaxed the crystal to 14.93 Å³ per atom.", "Band gap (r²SCAN0): 6.73 eV, indirect, from a point near k = (0.53, 0, 0) to Γ. The least direct gap is 6.77 eV, at Γ. On this structure r²SCAN's gap is 4.72 eV, and its least direct gap is 4.75 eV. Here k is in the reciprocal axes of the conventional cell."]}, "run_times": {"this_calculation": ["The learned potential PET-MAD, first guess at the structure, which DFT may not use (40 atoms): 13 s on 4 vCPUs (AMD EPYC).", "r²SCAN single point, 4 runs (40 atoms): from 10 s (2×2×2 k-mesh) to 53 s (3×3×3 k-mesh, spin-polarised) on 4 vCPUs, summing to 94 s.", "r²SCAN relaxation (40 atoms, 3×3×3 k-mesh, 4 steps): 12 s on 16 vCPUs (AMD EPYC).", "r²SCAN0 relaxation (40 atoms, 2×2×2 k-mesh, 5 steps): 4.2 min on 16 vCPUs (AMD EPYC).", "r²SCAN single point with band energies, 2 runs (40 atoms, 3×3×3 k-mesh): 13 s (bands at 26 k-points) and 15 s (bands at 12 k-points) on 16 vCPUs.", "r²SCAN0 single point with band energies (40 atoms, 2×2×2 k-mesh, bands at 1 k-point): 50 s on 16 vCPUs (AMD EPYC).", "Together these used 98 vCPU-minutes."]}}